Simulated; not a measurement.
{"formula": "NbTe4", "space_group": "P4/mcc", "property": "Bader charges", "method": {"name": "r²SCAN+rVV10, with Bader's analysis of the density", "program": "our DFT code", "known_error": "In our tests on over 100 crystals, our DFT code's and VASP's mean charges of an element differed by 0.01 e in the median, and by about 0.3 e at most, in perchlorates, where our DFT code's match a calculation with all the electrons."}, "notes": ["A Bader charge is not an oxidation state: in a salt it's usually smaller, and in an alloy it also counts how the atoms share the space.", "Our own script averages the atoms' charges, and gives any maximum of the density on a bond between two like atoms of a non-metal or metalloid to those atoms.", "Electrons between the atoms, as in an electride, count as an atom's unless the density has a maximum there.", "The values leave out spin–orbit coupling.", "The remaining notes are on the crystal's structure and ground state.", "A real form can lie above another if it is made at high pressure or temperature. DFT can also misrank two forms, as r²SCAN puts rutile above anatase, and hcp Co above bcc."], "structure": {"cell": {"a": 6.538, "c": 6.884}, "sites": [["Nb", "2a", 0, 0, 0.25], ["Te", "8m", 0.1425, 0.3258, 0]], "relaxed_in": "r²SCAN+rVV10", "starting_structure": "a calculated one from the Materials Project"}, "values": {"mean_charges_e": {"Nb": 1.24, "Te": -0.31}, "mean_basin_volumes_Å3": {"Nb": 14.8, "Te": 33.1}}, "ground_state": {"method": "r²SCAN+rVV10", "program": "our DFT code", "energy_above_hull_meV_per_atom": 18, "magnetic_order": "none"}, "notes_on_the_results": {"notes": ["The remaining notes are on the crystal's structure and ground state.", "The crystal lies 18 meV per atom above another structure of this formula, one from the Materials Project in space group P4/ncc."]}, "run_times": {"this_property": ["Our DFT code, r²SCAN+rVV10 single point with Bader charges (10 atoms, 320 k-points): 33 s on 4 vCPUs (AMD EPYC)."]}}